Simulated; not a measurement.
{"formula": "Zn4Te3Se", "space_group": "P-43m", "property": "barrier to an ion's migration", "of": {"ion": "Zn", "charge": 2, "mechanism": "vacancy", "path": "the easiest"}, "method": {"name": "r²SCAN+rVV10 in a supercell, on paths from nudged elastic bands in the learned potential PET-MAD", "program": "The DFT code, with UPET 0.3.1 and ASE 3.30 for the paths", "known_error": "For doubly charged ions in crystals without moments we have compared only four barriers with measurements, which plain r²SCAN missed by 0.1 to 0.3 eV, three of them too low."}, "notes": ["The barrier is the least energy, above the lowest form of one isolated vacancy, at which the hops that were found join into an endless path. The energy to make the vacancy, its binding to other defects, and zero-point motion are left out.", "The supercell has 64 atoms and repeats every 11.9 Å, with the crystal's lattice held. The vacancy is made by removing Zn²⁺, against a uniform background charge, so no polaron goes with it.", "The potential's own values, the neighbours at the saddle and the size corrections come from structures that the learned potential PET-MAD relaxed and DFT didn't. The potential was trained on r²SCAN, and has no notion of charge.", "Each energy has its own size correction, for the strain between the defect and its periodic copies, which the potential finds in a cell of 256 atoms. By a sum over point charges, the charge's interaction with its copies makes the barrier too high by about 0.5 eV divided by the static permittivity, which wasn't calculated.", "Fixed settings of the search for hops, unless a run says otherwise: BFGS relaxes the defect's forms to 0.015 eV/Å or for 150 steps, whichever comes first. A band starts with 5 to 9 images between its ends, and has springs of 1 eV/Å² and the improved tangent. FIRE moves it to 0.3 eV/Å or for 25 steps, and then, with its top image climbing and looser limits for the others, to 0.04 eV/Å or for 80 steps. A band that passes a resting place is split there. A top image that hasn't settled is then moved on its own, by BFGS. A hop is given up if its ends relax to other places, if over 0.12 eV/Å is left on its top image, or if an atom jumps over 2.2 Å between images. In a larger cell BFGS relaxes each form and saddle to 0.01 eV/Å or for 110 steps, with a saddle kept from moving along its band. Any band still running 120 minutes into the search is stopped, and so is any relaxation at 180 minutes.", "Fixed settings of DFT's correction of a hop: it takes up to 10 quasi-Newton steps, which start from the potential's force constants and move no atom over 0.2 Å. They end once the next is predicted to change the energy by under 0.02 eV, or 0.06 after the last that is allowed, and that change is added. A saddle whose first forces reach 0.15 eV/Å (rms) is also tested by a step off it, if any step is left.", "The values leave out spin–orbit coupling.", "The remaining notes are on the crystal's structure and ground state.", "The gap in r²SCAN+rVV10 is typically 20 to 30% too narrow, by our tests.", "With spin–orbit coupling a gap in r²SCAN+rVV10 is usually too narrow, so it needn't be nearer the real one than the gap without."], "caution": "Some of these results are doubtful; see the notes after them.", "structure": {"cell": {"a": 5.974}, "sites": [["Zn", "4e", 0.2406, 0.2406, 0.2406], ["Te", "3c", 0, 0.5, 0.5], ["Se", "1a", 0, 0, 0]], "relaxed_in": "r²SCAN+rVV10", "starting_structure": "an ordered model of a disordered alloy, made by putting other elements into a structure from the Materials Project or the Crystallography Open Database and relaxing it with the learned potential PET-OMat"}, "values": {"barrier_eV": 1.15, "path_crosses_the_crystal": "in all three directions", "hops_calculated_in_DFT": [{"between": "two Zn sites", "length_Å": 4.38, "direction": "along ⟨110⟩", "saddle_above_the_lowest_form_eV": 1.04}, {"between": "two Zn sites", "length_Å": 4.07, "direction": "along ⟨110⟩", "saddle_above_the_lowest_form_eV": 1.15}, {"between": "two Zn sites", "length_Å": 4.23, "direction": "along ⟨110⟩", "saddle_above_the_lowest_form_eV": 1.37}], "neighbours_of_the_moving_ion": {"at_the_limiting_saddle": "1 Se at 2.35 Å and 4 Te at 2.93 to 2.99 Å", "nearest_other_atom_there": "Zn at 3.31 Å", "nearest_Se_there_had_they_not_moved": "2.04 Å", "nearest_Se_when_it_is_on_its_lattice_site": "1 at 2.49 Å"}, "size_correction_in_the_barrier_eV": -0.04, "by_the_learned_potential_alone": {"barrier_eV": 1.26, "energies_along_the_limiting_hop_without_size_correction_eV": [0.0, 0.21, 0.64, 1.08, 1.3, 1.14, 0.72, 0.24, 0.01], "limiting_hop_bows_by_Å": 0.7}}, "ground_state": {"method": "r²SCAN+rVV10", "program": "dft", "energy_above_hull_meV_per_atom": 18, "magnetic_order": "none"}, "notes_on_the_results": {"notes": ["For the lowest vacancy, the limiting saddle and 1 of the other saddles, DFT's energy is that of a structure which the potential relaxed and DFT didn't, since DFT's forces on it were already small.", "On the potential's vacancy and saddle, r²SCAN+rVV10 found forces of 0.06 eV/Å (rms), so small that the energy to be gained by relaxing was only estimated.", "In the supercell the potential has 1.30 eV for the saddle that limits its own easiest path, and on the same structures, with no atom moved, a second potential, PET-OMat, has 1.08 eV.", "The search follows a limited number of forms and hops, and can miss a lower path. Of 4 candidate hops, 3 were followed to a saddle."]}, "run_times": {"this_property": ["The learned potential PET-MAD, relaxations and nudged elastic bands for a vacancy's hops (63 atoms, at least 3 paths, minima and saddles relaxed again with 255 atoms): 2.2 min on 16 vCPUs (Intel Xeon).", "The learned potential PET-MAD, finite-difference Hessian to precondition DFT's steps, 4 runs (63 atoms): 63 to 69 s each on 4 vCPUs (AMD EPYC), summing to 4.3 min.", "r²SCAN+rVV10 single point, 5 runs (63 atoms, 1 k-point, charged cell): 42 to 53 s each on 4 vCPUs (AMD EPYC), summing to 3.9 min.", "Together these used 69 vCPU-minutes."]}}